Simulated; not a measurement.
{"formula": "Sc5Pt6Al", "space_group": "Immm", "property": "plasma frequency and Fermi velocity", "method": {"name": "r²SCAN", "program": "The DFT code and BoltzTraP2 26.3.1", "known_error": "In our tests on 28 metals, its plasma frequencies missed the measured ones by 13% in the median and were mostly too high, most of all in the magnets Fe and FeSn, at 1.7 and 2.6 times the measured."}, "notes": ["BoltzTraP2 interpolated the bands from 9786 irreducible k-points. The sums over the Fermi surface are at 300 K, without spin–orbit coupling. The plasma frequency is Drude's, unscreened. All electrons are taken to have one mean free path λ, which isn't calculated. Correlations that make electrons heavier are left out."], "structure": {"cell": {"a": 4.599, "b": 6.482, "c": 13.802}, "sites": [["Sc", "2a", 0, 0, 0], ["Sc", "4i", 0, 0, 0.3341], ["Sc", "4j", 0.5, 0, 0.1675], ["Pt", "4h", 0, 0.2459, 0.5], ["Pt", "8l", 0, 0.2569, 0.1609], ["Al", "2d", 0.5, 0, 0.5]], "relaxed_in": "r²SCAN", "starting_structure": "a calculated one from the Alexandria database"}, "values": {"plasma_frequency_eV": 5.5, "rms_fermi_velocity_1e5_m_per_s": 6.42, "resistivity_times_mean_free_path_1e-16_ohm_m2": 11.0, "lowest_plasma_frequency_eV": 4.95, "highest_plasma_frequency_eV": 6.43, "resistivity_times_mean_free_path_along_best_axis_1e-16_ohm_m2": 8.36, "resistivity_times_mean_free_path_along_worst_axis_1e-16_ohm_m2": 13.1}, "ground_state": {"method": "r²SCAN", "program": "dft", "energy_above_hull_meV_per_atom": 47, "magnetic_order": "none"}, "notes_on_the_results": {"notes": ["The plasma frequency is 6.43 eV along b, 4.99 along a and 4.95 along c, with a root mean square of 5.50. On their own k-mesh, these sums have 0.48 states per eV and atom at the Fermi level.", "The resistivity times λ is 8.36 × 10⁻¹⁶ Ω m² along b, 12.9 along a and 13.1 along c, with a harmonic mean of 11.0."]}, "run_times": {"this_property": ["r²SCAN single point with band energies, 23 runs (12 atoms, 240 k-points): from 10 s (bands at 66 k-points) to 39 s (bands at 1,087 k-points) on 16 vCPUs (AMD EPYC), summing to 10 min.", "BoltzTraP2, band interpolation and Boltzmann transport, 4 runs (12 atoms, 8 bands): from 5 s (66 irreducible k-points) to 9 s (1,178 irreducible k-points) on 4 vCPUs (AMD EPYC), summing to 27 s.", "BoltzTraP2, band interpolation and Boltzmann transport, 2 runs (12 atoms, 8 bands): 49 s (3,306 irreducible k-points) and 5.3 min (9,786 irreducible k-points) on 32 vCPUs.", "Together these used 6.1 vCPU-hours."]}}